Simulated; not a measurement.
{"title": "The residual resistivity of ZrN (rock salt) with W on sites of Zr, 12.0 for each 100 of all its sites, which is 24% of its Zr sites", "composition, at.%": {"Zr": 38.0, "N": 50.0, "W": 12.0}, "the perfect crystal": "ZrN (rock salt), Fm-3m (225)", "series": ["The residual resistivity of ZrN (rock salt) with W on sites of Zr", "The residual resistivity of ZrN (rock salt) with defects, about 12 for each 100 of all the crystal's sites", "The residual resistivity of nitrides with W on sites of the other element, about 12 for each 100 of all the crystal's sites"], "method": "The Kubo–Greenwood formula, summed by our own script on the levels and velocities of plane-wave PAW DFT in VASP 6.6.1, in r²SCAN, PBEsol and LDA, all on structures that PBEsol relaxed at 520 eV on 2×2×2 k-points. Each method has one self-consistent run on each cell, on 8 other inequivalent k-points, at 400 eV, with a Gaussian smearing of 0.1 eV and the PBE PAW datasets N, Zr_sv and W. The runs have no spin, and no moments were tried. A periodic cell conducts perfectly by itself, so each one's conductivity, as a mean over directions, was summed with an added scattering rate η of 0.1 to 0.5 eV (a Lorentzian's half width), and fitted to 1/(ρ + aη) + cη. The result is the cells' mean ρ, and the extrapolation is our own. The atoms are at rest, so it leaves out phonons, as well as grain boundaries, surfaces, spin–orbit coupling and localisation beyond the cell.", "structures found by": "Three supercells of different shapes each had 104 Zr and 104 N sites. In each, 25 random Zr atoms were replaced by W. Each cell was shaken and relaxed on the learned potential PET-MAD, and PBEsol then relaxed its atoms and its cell. The disorder is frozen in, and wasn't annealed. We didn't calculate whether the crystal would hold so much, or would hold it in this form, so a real film may instead have other defects, clusters or a second phase.", "our tests": "We compared about 680 of our results with about 3 defects for each 100 sites, in PBEsol, with the dilute limit by another method and program, which they needn't match exactly. In hosts with ample carriers, about 530 defects with no spin gave a median of 0.99 times that limit, with four fifths between 0.78 and 1.22 times, and all between 0.3 and 2.5. Another 70 weak scatterers, whose limit is under 5 µΩ·cm, gave 0.8 to 2.3 times, and 34 that were run with spin 0.2 to 1.9. In semimetals and other hosts with few carriers, 46 gave 0.1 to 3.3 times. That leaves out the cases that we call unresolved and ten whose guests lay in another place, and no larger amount was compared. The functionals share these errors, so their spread is no bound on them.", "lab check": "This method narrowly passed its lab check on crystals. r²SCAN (or PBEsol, for three with moments) was off by a factor of 1.32 on average, where our limit for passing is 1.35, against the measured residual resistivities of 21 crystals with 2 to 26% of vacancies or solutes. It gave 0.6 to 1.3 times the measured value, but 3.5 times for one nitride whose perfect crystal is unstable. It put in the right order all ten pairs that differ only in amount, and whose measured values differ by over 20%. None had interstitials or exchanged atoms, and none was of NiAl, TiN, Ru, Mo, Rh or Ir.", "results": {"r²SCAN": {"the residual resistivity, in µΩ·cm": 118, "the same from each cell alone, µΩ·cm": [119, 139, 96.6], "the same from η of 0.2 to 0.6 eV, µΩ·cm": 120, "the same for the perfect crystal, which should give zero, µΩ·cm": 0.1, "states at the Fermi level, per eV and atom": 0.29, "the perfect crystal's states there": 0.31}, "PBEsol": {"the residual resistivity, in µΩ·cm": 98.8, "the same from each cell alone, µΩ·cm": [103, 114, 79.8], "the same from η of 0.2 to 0.6 eV, µΩ·cm": 101, "the same for the perfect crystal, which should give zero, µΩ·cm": 0.1, "states at the Fermi level, per eV and atom": 0.31, "the perfect crystal's states there": 0.32}, "LDA": {"the residual resistivity, in µΩ·cm": 97.9, "the same from each cell alone, µΩ·cm": [102, 113, 79.0], "the same from η of 0.2 to 0.6 eV, µΩ·cm": 100, "the same for the perfect crystal, which should give zero, µΩ·cm": 0.1, "states at the Fermi level, per eV and atom": 0.31, "the perfect crystal's states there": 0.32}}, "the methods' range, as % of their mean": 19, "the resistivity over the number of defects for each 100 of all the sites, µΩ·cm": {"r²SCAN": 9.8, "PBEsol": 8.2, "LDA": 8.1}, "each element's rough share of the states at the Fermi level within the atoms' spheres, in r²SCAN, %": {"Zr": 48, "N": 16, "W": 37}, "the relaxed cells, in PBEsol": {"density, g/cm³": 9.35, "the perfect crystal's density, g/cm³": 7.4, "swelling over the perfect crystal with as many sites, % by volume (unsure by 0.5 points or more)": -4.2, "the largest principal strain of any cell against the perfect crystal, at equal volumes, % (unsure by up to 2 points)": 0.4, "rms move of the atoms from their sites, Å": 0.11, "shortest and typical distance from an atom of the first element to the nearest of the second, Å": {"W–W": [2.69, 2.86], "W–Zr": [2.88, 2.96], "W–N": [2.09, 2.14], "Zr–Zr": [3.04, 3.12], "Zr–N": [2.15, 2.21], "N–N": [2.81, 3.05]}}, "the first cell": {"vectors, Å": [[6.745, -9.004, 6.758], [-11.226, -6.735, 0.008], [4.488, -6.719, -11.209]], "atoms, Å": [["N", -2.42, -18.19, -4.55], ["N", -2.26, -8.94, -8.96], ["N", 6.68, -15.73, -2.32], ["N", 8.85, -13.48, -2.23], ["N", -0.02, -17.97, -2.2], ["N", 2.3, -11.26, -6.68], ["N", 4.4, -8.99, -6.74], ["N", -4.52, -13.41, -6.74], ["N", -0.07, -15.71, -4.46], ["N", 2.2, -13.46, -4.27], ["N", 4.59, -11.3, -4.49], ["N", -4.5, -15.65, -4.52], ["N", 2.25, -15.72, -2.23], ["N", 4.37, -13.46, -2.29], ["N", 6.73, -11.37, -2.27], ["N", -2.23, -15.75, -2.32], ["N", -4.46, -8.82, -6.71], ["N", 4.39, -15.61, 0.12], ["N", 6.83, -13.49, 0.12], ["N", -2.21, -18.0, 0.02], ["N", -2.2, -11.18, -6.61], ["N", -0.04, -8.93, -6.73], ["N", 2.19, -6.87, -6.68], ["N", -6.75, -11.23, -6.69], ["N", -2.24, -13.65, -4.5], ["N", -0.02, -11.2, -4.59], ["N", 2.24, -8.92, -4.54], ["N", 4.53, -6.73, -4.46], ["N", -4.44, -11.2, -4.56], ["N", -0.02, -13.47, -2.25], ["N", 2.26, -11.34, -2.21], ["N", 4.49, -8.98, -2.25], ["N", -4.47, -13.47, -2.23], ["N", 0.02, -15.71, 0.07], ["N", 2.48, -13.48, 0.04], ["N", 4.49, -11.24, 0.02], ["N", -4.44, -15.74, 0.0], ["N", -4.45, -6.74, -4.63], ["N", 4.54, -13.52, 2.11], ["N", 6.78, -11.27, 2.25], ["N", -2.2, -15.75, 2.29], ["N", -2.23, -9.0, -4.49], ["N", 0.0, -6.74, -4.5], ["N", 2.26, -4.48, -4.43], ["N", -6.71, -8.95, -4.55], ["N", -2.25, -11.2, -2.22], ["N", -0.01, -8.97, -2.28], ["N", 2.24, -6.71, -2.23], ["N", -6.72, -11.17, -2.08], ["N", -2.09, -13.5, -0.01], ["N", 0.01, -11.33, 0.03], ["N", 2.27, -8.99, 0.01], ["N", 4.5, -6.79, 0.01], ["N", -4.46, -11.22, -0.01], ["N", 0.06, -13.5, 2.12], ["N", 2.28, -11.23, 2.36], ["N", 4.51, -8.99, 2.31], ["N", -4.46, -13.49, 2.28], ["N", -6.72, -6.8, -2.05], ["N", 2.23, -13.34, 4.5], ["N", 4.39, -11.26, 4.52], ["N", -4.46, -15.77, 4.53], ["N", -4.49, -8.94, -2.26], ["N", -2.27, -6.73, -2.2], ["N", 0.04, -4.47, -2.21], ["N", -9.0, -8.96, -2.11], ["N", -2.29, -8.98, 0.0], ["N", 0.02, -6.72, 0.04], ["N", 2.41, -4.35, 0.14], ["N", -6.78, -9.09, -0.19], ["N", -2.24, -11.25, 2.24], ["N", 0.01, -9.0, 2.3], ["N", 2.28, -6.71, 2.37], ["N", -6.87, -11.21, 2.39], ["N", -2.23, -13.5, 4.53], ["N", 0.04, -11.32, 4.52], ["N", 2.28, -8.91, 4.54], ["N", 4.52, -6.66, 4.59], ["N", 0.02, -17.97, -6.72], ["N", -6.76, -4.63, -0.08], ["N", 6.78, -18.02, -4.44], ["N", 8.87, -15.71, -4.46], ["N", 0.05, -20.21, -4.45], ["N", -4.6, -6.73, 0.0], ["N", -2.23, -4.48, 0.0], ["N", 0.13, -2.22, -0.07], ["N", -9.04, -6.71, 0.02], ["N", -4.52, -8.99, 2.26], ["N", -2.24, -6.74, 2.26], ["N", -0.07, -4.5, 2.26], ["N", -4.5, -15.74, -8.97], ["N", 2.23, -15.71, -6.68], ["N", 4.55, -13.46, -6.69], ["N", 6.88, -11.23, -6.67], ["N", -2.26, -15.66, -6.76], ["N", 2.23, -17.97, -4.44], ["N", 4.57, -15.65, -4.42], ["N", 6.67, -13.54, -4.26], ["N", -2.27, -13.47, -8.9], ["N", -0.01, -11.2, -9.02], ["N", 2.23, -8.95, -8.94], ["N", 4.47, -6.74, -8.95], ["N", -4.52, -11.23, -8.98], ["N", 0.01, -13.37, -6.71], ["Zr", 6.8, -13.4, -6.49], ["Zr", 2.26, -20.22, -4.48], ["Zr", 4.54, -17.95, -4.48], ["Zr", -0.05, -13.44, -8.95], ["Zr", 2.2, -11.2, -8.89], ["Zr", 4.51, -8.99, -8.97], ["Zr", -0.06, -15.75, -6.69], ["Zr", 2.3, -13.48, -6.64], ["Zr", 4.58, -11.22, -6.72], ["Zr", -0.08, -17.98, -4.48], ["Zr", 2.28, -15.69, -4.45], ["Zr", -0.02, -20.24, -2.22], ["Zr", 2.26, -18.01, -2.18], ["Zr", 4.47, -15.63, -2.18], ["Zr", -4.47, -13.44, -8.97], ["Zr", -2.24, -11.23, -8.93], ["Zr", -0.03, -8.98, -8.91], ["Zr", 2.16, -6.68, -9.01], ["Zr", -4.43, -15.8, -6.72], ["Zr", -2.26, -13.37, -6.68], ["Zr", 4.44, -6.75, -6.69], ["Zr", -0.05, -13.42, -4.49], ["Zr", 2.29, -11.25, -4.48], ["Zr", 4.44, -8.96, -4.52], ["Zr", -2.29, -18.01, -2.29], ["Zr", 0.03, -15.69, -2.2], ["Zr", 4.53, -11.28, -2.26], ["Zr", 0.07, -18.0, 0.04], ["Zr", 6.73, -11.3, -0.02], ["Zr", -2.28, -9.0, -6.69], ["Zr", -0.05, -6.67, -6.73], ["Zr", 2.26, -4.52, -6.67], ["Zr", -4.43, -13.39, -4.5], ["Zr", 0.02, -8.97, -4.54], ["Zr", -4.47, -15.76, -2.3], ["Zr", -2.25, -13.45, -2.3], ["Zr", 0.0, -11.24, -2.25], ["Zr", 2.24, -8.96, -2.23], ["Zr", 4.49, -6.73, -2.24], ["Zr", -2.22, -15.73, 0.02], ["Zr", 2.25, -11.26, 0.01], ["Zr", 4.52, -9.0, 0.03], ["Zr", -2.2, -17.96, 2.34], ["Zr", 0.03, -15.71, 2.33], ["Zr", 2.28, -13.53, 2.3], ["Zr", 4.54, -11.26, 2.31], ["Zr", -6.74, -11.2, -4.42], ["Zr", -4.47, -8.98, -4.49], ["Zr", 0.03, -4.5, -4.42], ["Zr", -4.51, -11.18, -2.24], ["Zr", -2.24, -8.97, -2.28], ["Zr", 0.0, -6.73, -2.25], ["Zr", 2.29, -4.42, -2.17], ["Zr", -4.51, -13.45, 0.03], ["Zr", -2.22, -11.24, 0.01], ["Zr", 0.0, -8.98, 0.02], ["Zr", 2.28, -6.67, 0.08], ["Zr", -4.46, -15.76, 2.31], ["Zr", -2.18, -13.51, 2.3], ["Zr", 0.06, -11.29, 2.31], ["Zr", 2.25, -8.97, 2.25], ["Zr", 4.5, -6.69, 2.25], ["Zr", -2.15, -15.77, 4.57], ["Zr", 4.49, -9.02, 4.55], ["Zr", -4.53, -6.71, -2.26], ["Zr", -2.19, -4.49, -2.28], ["Zr", -4.56, -8.97, -0.01], ["Zr", -2.22, -6.74, -0.01], ["Zr", 0.07, -4.45, 0.03], ["Zr", -4.54, -11.23, 2.24], ["Zr", -2.24, -9.0, 2.27], ["Zr", 0.05, -6.71, 2.3], ["Zr", -4.52, -13.48, 4.54], ["Zr", -2.21, -11.25, 4.5], ["Zr", 0.06, -8.98, 4.55], ["Zr", -4.54, -4.5, -0.05], ["Zr", -2.23, -2.24, -0.03], ["Zr", 11.17, -15.71, -4.46], ["Zr", -6.79, -9.0, 2.13], ["W", 6.72, -15.93, -4.52], ["W", 9.14, -13.61, -4.4], ["W", -2.13, -17.8, -6.59], ["W", 4.33, -13.48, -4.56], ["W", 6.74, -11.04, -4.37], ["W", 6.65, -13.58, -2.05], ["W", 0.12, -11.1, -6.81], ["W", 2.11, -9.12, -6.73], ["W", -2.34, -15.93, -4.56], ["W", 2.09, -13.56, -2.05], ["W", 2.14, -15.54, -0.09], ["W", 4.73, -13.38, -0.09], ["W", -4.57, -11.13, -6.79], ["W", -2.24, -11.34, -4.37], ["W", 2.33, -6.67, -4.46], ["W", 0.18, -13.54, -0.11], ["W", -2.32, -6.64, -4.33], ["W", 0.0, -13.53, 4.4], ["W", 2.15, -11.05, 4.62], ["W", -6.64, -9.04, -2.41], ["W", -0.09, -2.27, -2.28], ["W", -6.63, -11.38, 0.1], ["W", 2.1, -4.52, 2.26], ["W", -8.83, -8.82, 0.08], ["W", -6.86, -6.87, 0.13]]}, "run_times": ["relaxations with the learned potential PET-MAD, and not DFT, 4 runs (208 atoms): 28 to 77 s each on 4 vCPUs (AMD EPYC).", "PBEsol relaxation, in VASP, 8 runs (208 atoms): 1,912 to 12,884 s each on 32 vCPUs (AMD EPYC).", "r²SCAN single point with optical matrix elements, in VASP, 6 runs (208 atoms): 1,809 to 4,527 s each on 32 vCPUs (AMD EPYC, Intel Xeon).", "PBEsol single point with optical matrix elements, in VASP, 6 runs (208 atoms): 1,784 to 3,014 s each on 32 vCPUs (AMD EPYC, Intel Xeon).", "LDA single point with optical matrix elements, in VASP, 6 runs (208 atoms): 1,789 to 3,175 s each on 32 vCPUs (AMD EPYC, Intel Xeon)."]}